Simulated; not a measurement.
{"formula": "Sr4Fe4O11", "space_group": "Cmmm", "property": "surface energy and band edges", "of": {"face": "(1 1 1)", "terminations": ["O, with SrFe at 0.95 Å beneath it as cut", "O, with O at 0.11 Å and SrFe at 0.62 Å beneath it as cut"]}, "method": {"name": "r²SCAN+U (U = 2.5 eV on Fe) on a slab", "program": "dft"}, "notes": ["The cut isn't flat, but goes round some atoms.", "The cut breaks 25.0 Sr–O (2.60 to 2.98 Å) and 8.9 Fe–O (1.86 to 2.04 Å) bonds per nm², for the two new faces together.", "The slab's two sides differ, so its energy and stress are their means, and any pair of numbers is in the order of the terminations.", "In the slab's middle, the orbitals that have a U started from the crystal's own filling. Near its faces they went on from a thinner slab's, which had started from that too. The free atoms were slightly shaken. The outer ions' other fillings weren't searched, and one may lie lower.", "The slab is bare and stoichiometric. A learned potential (PET-OMat) chose its cut and starting positions, from which r²SCAN+U relaxed it, with its middle held.", "The remaining notes are on the crystal's structure and ground state.", "In our tests on oxides, the gap in r²SCAN with a U missed measured ones by 0.5 eV on average, and was about as often too wide as too narrow.", "r²SCAN+U can choose the wrong magnetic order, or give one to a crystal that really has none."], "caution": "Some of these results are doubtful; see the notes after them.", "values": {"mean_surface_energy_J_per_m2": null, "ionisation_energy_eV": null, "electron_affinity_eV": null}, "structure": {"cell": {"a": 7.689, "b": 10.996, "c": 5.48}, "sites": [["Sr", "2a", 0, 0, 0], ["Sr", "2b", 0.5, 0, 0], ["Sr", "4j", 0, 0.2589, 0.5], ["Fe", "4e", 0.25, 0.25, 0], ["Fe", "4h", 0.2529, 0, 0.5], ["O", "2c", 0.5, 0, 0.5], ["O", "4i", 0, 0.271, 0], ["O", "16r", 0.2237, 0.1195, 0.2628]], "relaxed_in": "r²SCAN+U (U = 2.5 eV on Fe)", "starting_structure": "a measured one from the Crystallography Open Database", "slab": {"atoms": 190, "thickness_A": 20.7, "surface_cell": {"a": 9.44, "b": 12.29, "gamma": 75.0}}}, "ground_state": {"method": "r²SCAN+U", "program": "dft", "energy_above_hull_meV_per_atom": 0, "magnetic_order": "antiferromagnetic"}, "notes_on_the_results": {"notes": ["Those differ slightly, which adds to the error of any difference between the runs, and can by itself fail a check.", "The slab, or the cell that it's set against, may not have kept the crystal's state of spins and orbitals, since the slab has under a quarter of that cell's gap. So its figures are unreliable, and none is given as a value."], "on_the_method": {"known_error": "None applies, since it gives no value."}}, "run_times": {"this_property": ["The learned potential PET-OMat, first guess at the structure, which DFT may not use (38 atoms): 12 s on 4 vCPUs (Intel Xeon).", "The learned potential PET-OMat, screening and relaxations of candidate slabs, 8 runs: from 7 s (at most 96 atoms) to 6.1 min (at most 200 atoms, 8 faces) on 16 vCPUs, summing to 18 min.", "r²SCAN+U single point, 21 runs (spin-polarised): from 19 s (38 atoms, 9 k-points, cell with vacuum) to 24 min (190 atoms, 9 k-points, cell with vacuum) on 16 vCPUs, summing to 2.5 h.", "r²SCAN+U single point, 4 runs (spin-polarised, cell with vacuum): from 14 min (114 atoms, 50 k-points) to 39 min (190 atoms, 32 k-points) on 32 vCPUs, summing to 1.7 h.", "r²SCAN+U relaxation in a fixed cell, 10 runs (spin-polarised): from 2.5 min (38 atoms, 72 k-points, 5 steps) to 23 min (190 atoms, 6 k-points, cell with vacuum, 6 steps) on 16 vCPUs, summing to 97 min.", "r²SCAN+U relaxation in a fixed cell (190 atoms, 12 k-points, spin-polarised, cell with vacuum, 7 steps): 23 min on 32 vCPUs (AMD EPYC).", "HSE06 single point with band energies (38 atoms, 16 k-points, bands at 2 k-points, spin-polarised): 54 s on 16 vCPUs (AMD EPYC).", "r²SCAN+U single point with band energies (38 atoms, 16 k-points, bands at 1 k-point, spin-polarised): 34 s on 4 vCPUs (AMD EPYC).", "r²SCAN+U single point with band energies, 3 runs (spin-polarised): from 26 s (38 atoms, 54 k-points, bands at 1 k-point) to 41 min (190 atoms, 8 k-points, bands at 17 k-points, cell with vacuum) on 16 vCPUs, summing to 46 min.", "HSE06 single point, out of memory (114 atoms, 6 k-points, spin-polarised, cell with vacuum): 1.8 min on 16 vCPUs (Intel Xeon).", "r²SCAN+U single point, with its SCF unconverged (190 atoms, 9 k-points, spin-polarised, cell with vacuum): 2.2 h on 32 vCPUs (AMD EPYC).", "r²SCAN+U single point, out of memory, 2 runs (190 atoms, spin-polarised, cell with vacuum): 26 s (9 k-points) and 26 s (30 k-points) on 32 vCPUs (Intel Xeon).", "r²SCAN+U single point (190 atoms, 9 k-points, spin-polarised, cell with vacuum): 6.4 h on 32 vCPUs (Intel Xeon).", "HSE06 single point (38 atoms, 9 k-points, spin-polarised, cell with vacuum): 37 min on 16 vCPUs (Intel Xeon).", "HSE06 single point (114 atoms, 6 k-points, spin-polarised, cell with vacuum): 11 h on 32 vCPUs (Intel Xeon).", "Together these used 786 vCPU-hours.", "These runs were for 5 cuts of its faces together."]}}